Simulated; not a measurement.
{"property": "formation energy and charge levels of a defect in a 2D semiconductor or insulator", "host": "monolayer SnS₂ (1T)", "formula": "SnS2", "defect": "Pb on a site of Sn beside an adatom of H", "symbol": "Pb_Sn–H_ad", "series": ["Atoms on a site of Sn, beside an adatom of H, in monolayer SnS₂, with what is put in changing", "Monolayers with Pb on the site of a cation beside H as an adatom, with the host changing"], "method": "Plane-wave PAW DFT in our DFT code, on a free-standing monolayer that repeats only in its plane, with no symmetry and no vibrations. r²SCAN+rVV10 made 92 rough relaxations in a cell of 36 sites at one k-point, from different sites, remade bonds, random moves and net spins, and from the lowest neutral shapes among 120 relaxations in a learned potential. The search had no starts from the learned potential PET-MAD. In 3,051 other cases its starts gave a neutral form over 0.1 eV (4% of a typical gap) below the other first starts' in 1.0%, and such a form of another defect in 2.4%. That test covered only neutral states. r²SCAN+rVV10 relaxed the lowest few at each charge in the main cell of 108 sites at Γ, and HSE06, which has no dispersion here, relaxed the lowest few of those, and each charge's shape at the next. r²SCAN+rVV10 also tried HSE06's lowest. rev-vdW-DF2 relaxed only r²SCAN+rVV10's lowest, or failing that HSE06's. Each of these three functionals has its own lattice, which is held. Forces were brought under 0.025 eV/Å. The charges from −2 to +2 were tried. The screened hybrid is a single point on HSE06's structure. It is r²SCAN with a share of exact exchange that follows the sheet's calculated screening, from 13% at short range to 100% at long range. Spin–orbit coupling is only in the values that name it, which are single points with any moment along the normal. Each listed charge's lowest state in the main cell was tested by our DFT code's search for lower electronic states. A charged cell is corrected to a lone defect by our own form of the dielectric-slab correction (after Komsa and others, Phys. Rev. X 4, 031044), with r²SCAN+rVV10's static polarisabilities and the far atoms' potentials.", "lab_check_and_known_error": "This kind missed its lab check for levels, sites and ionisation energies, and passed it for the type of doping. The levels were measured by tunnelling in Mo and W dichalcogenides on substrates, while these sheets are free, and are themselves uncertain by 0.1 to 0.35 eV. With spin–orbit shifts added, HSE06's one-electron levels missed 21 measured depths by 0.30 eV on average (14% of the gap, against a mark of 10%), mostly by being shallower, and ordered 87% of clearly different pairs rightly. Its charge transition levels missed 12 by 0.29 eV (15%), the screened hybrid's by 0.27 (14%), and both ordered only 55% rightly. HSE06 had the measured type of doping in 24 of 26 cases, and the site, shape or spin in 10 of 14, some of them measured on thicker crystals, and two hosts' ionisation energies missed by 3% on average. Before doubtful measurements were set aside those were 25 of 29, 10 of 15 and, for three hosts, 6%. No formation energy was checked against a measurement. In r²SCAN+rVV10, and mostly in Mo and W dichalcogenides, a cell about twice as large moved formation energies and levels by 0.02 eV on average (under 1% of the mean energy or gap), though a shallow carrier's can move by 0.2. In that functional VASP repeated 49 formation energies to 0.02 eV on average (0.7% of their mean size), and 99 levels to under 0.01 eV (0.3% of the gap). In 59 cases from across this kind, a search with three times the starts found an HSE06 state that was over 0.1 eV lower (4% of a typical gap) at 10 of 195 charges, by up to 0.85 eV, though at none in a Mo or W dichalcogenide.", "definitions": "A defect counts as named while its guests stay near their sites and no other atom leaves its own by most of a bond. Other defects of the same atoms, such as swaps, weren't searched in full. Charge transition levels are thermodynamic, between the lowest shapes and spins found at each charge, and include the weakly screened energy of charging a sheet in vacuum. Of the band gaps, only the screened hybrid's and G₀W₀'s have that energy too, so a level just beyond another method's edge (a negative depth) can be inside a free sheet's gap. The screened hybrid's depths can be a few tenths of an eV too large, as its gap is mostly wider than G₀W₀'s and lacks spin–orbit coupling. A substrate or a dielectric would narrow the gap, and make donors and acceptors shallower. A carrier spreads over the cell if its mean weight on the outer half of the atoms is over 60% of that on all. A charge that is only such a carrier isn't counted, and a method that doesn't hold a charge has no value for its levels. A defect that is positive at mid-gap acts as a donor, and one that is negative as an acceptor, while a neutral one may still be a deep trap. There two charges are given where a level lies within 0.1 eV, and a neutral defect's spread carrier counts as given up. The screening length is 2π times the in-plane polarisability. One-electron levels are Kohn–Sham eigenvalues above that method's valence band, aligned by the far atoms with no charge correction. They're among the ten bands on either side of the last filled one, less those that spread over the cell. Without spin or spin–orbit coupling each holds two electrons. HSE06's solid reservoirs have r²SCAN+rVV10's cells, which are scaled to its own minimum unless they hold layers, chains or molecules. In a limit that is rich in one of the host's elements, the monolayer sets the other's, and no further compound is considered. A method in which the monolayer is unstable against its elements has no such limits. Heights count from the bent sheet, and nearest atoms are in Å from the defect's middle, with z along the normal. Moments are Hirshfeld's. A small v is a vacancy.", "notes": ["At the charge +2, r²SCAN+rVV10 didn't hold a further hole at the defect.", "At the charge -2, r²SCAN+rVV10 didn't hold a further electron at the defect."], "host_values": {"lattice_constants_Å": {"HSE06": [3.66], "r²SCAN+rVV10": [3.655], "rev-vdW-DF2": [3.683]}, "bonds_in_HSE06_Å": {"Sn–S": [2.56]}, "band_gap_eV": {"HSE06": 2.52, "screened hybrid": 3.58, "r²SCAN+rVV10": 1.95, "rev-vdW-DF2": 1.48, "r²SCAN+rVV10 with spin–orbit coupling": 1.96, "G₀W₀ from r²SCAN, on HSE06's structure": 3.38}, "valence_band_from_the_vacuum_eV": {"HSE06": -7.44, "screened hybrid": -8.03, "r²SCAN+rVV10": -7.11, "rev-vdW-DF2": -6.95, "r²SCAN+rVV10 with spin–orbit coupling": -7.11}, "static_screening_length_in_r²SCAN+rVV10_Å": 46.2, "carriers_trapped_by_the_perfect_sheet": {"about": "In the same cells and methods, the sheet with no defect was searched for a pair of holes or of electrons that traps itself, from joined atoms and broken bonds, and in HSE06 for a single carrier, from a few distortions. A positive depth means that they are lower trapped than in the band, and a negative one that the state is metastable. No barrier to trapping was calculated, and none of this was checked against a measurement.", "states": [{"carriers": "two holes", "structure_in_HSE06": "Of the host's atoms, these have drawn together: S–S from 3.66 to 2.11 Å. Of the host's atoms, these have drawn apart: S–Sn from 2.56 to 3.73 Å and S–Sn from 2.56 to 3.74 Å. The sheet bends by 0.2 Å across the cell.", "transition": "(+2/0)", "above_the_valence_band_eV": {"HSE06": 0.08, "screened hybrid": 0.51, "r²SCAN+rVV10": -0.37}}]}, "formation_energy_eV_per_formula_unit": {"HSE06": -1.36, "r²SCAN+rVV10": -1.38, "rev-vdW-DF2": -1.11}}, "formation_energy_when_neutral_eV": {"from fcc Pb, H₂ gas and α-Sn": {"HSE06": 1.51, "r²SCAN+rVV10": 1.48, "rev-vdW-DF2": 1.32}, "on the two limits": "They are lower bounds, since a guest's own compounds with the host's elements may form first, which can raise them by several eV.", "Sn-rich, with Pb from fcc Pb and H from H₂ gas": {"HSE06": 1.51, "r²SCAN+rVV10": 1.48, "rev-vdW-DF2": 1.32}, "S-rich, with Pb from fcc Pb and H from H₂ gas": {"HSE06": 0.15, "r²SCAN+rVV10": 0.1, "rev-vdW-DF2": 0.21}}, "energy_to_part_it_into_its_two_neutral_defects_eV": {"HSE06": 0.88, "r²SCAN+rVV10": 0.82, "rev-vdW-DF2": 0.65}, "charge_with_the_Fermi_level_at_mid_gap": {"HSE06": "+1 or 0", "screened hybrid": "0", "r²SCAN+rVV10": "0", "rev-vdW-DF2": "0"}, "charges_stable_within_the_gap": {"HSE06": [1, 0, -1], "screened hybrid": [1, 0, -1]}, "charge_transition_levels": [{"transition": "(+1/0)", "from_the_vacuum_eV": {"HSE06": -6.27, "screened hybrid": -6.36, "r²SCAN+rVV10": -6.32, "rev-vdW-DF2": -6.42, "r²SCAN+rVV10 with spin–orbit coupling": -6.29}, "above_the_valence_band_eV": {"HSE06": 1.18, "screened hybrid": 1.67, "r²SCAN+rVV10": 0.79, "rev-vdW-DF2": 0.52, "r²SCAN+rVV10 with spin–orbit coupling": 0.82}, "below_the_conduction_band_eV": {"HSE06": 1.35, "screened hybrid": 1.92, "r²SCAN+rVV10": 1.16, "rev-vdW-DF2": 0.96, "r²SCAN+rVV10 with spin–orbit coupling": 1.13}}, {"transition": "(0/-1)", "from_the_vacuum_eV": {"HSE06": -5.71, "screened hybrid": -5.74, "r²SCAN+rVV10": -5.66, "rev-vdW-DF2": -5.79, "r²SCAN+rVV10 with spin–orbit coupling": -5.63}, "above_the_valence_band_eV": {"HSE06": 1.73, "screened hybrid": 2.29, "r²SCAN+rVV10": 1.46, "rev-vdW-DF2": 1.15, "r²SCAN+rVV10 with spin–orbit coupling": 1.48}, "below_the_conduction_band_eV": {"HSE06": 0.79, "screened hybrid": 1.3, "r²SCAN+rVV10": 0.5, "rev-vdW-DF2": 0.33, "r²SCAN+rVV10 with spin–orbit coupling": 0.47}}], "agreement_of_the_methods": "HSE06, r²SCAN+rVV10 and rev-vdW-DF2 agree on the sign of the formation energy from the elements, and span 0.19 eV, or 13% of the largest. HSE06, screened hybrid, r²SCAN+rVV10 and rev-vdW-DF2 agree on its charge at mid-gap, though a level lies close to there. From the vacuum, the 4 functionals' (+1/0) levels span 0.15 eV, or 6% of HSE06's gap. From the vacuum, the 4 functionals' (0/-1) levels span 0.13 eV, or 5% of HSE06's gap.", "states": [{"charge": 1, "method": "HSE06", "net_spin_μB": 0, "structure": "One Pb lies 0.37 Å along the normal and 0.24 Å sideways from a site of Sn, with 5 S at 2.50, 2.57 (×2) and 2.63 (×2) Å. From it, that site's other neighbours are 1 S at 3.21 Å. One H lies 1.05 Å beyond the sheet's outer plane of atoms, leaning from its nearest atom, with 1 S at 1.34 Å. The Pb and the H are 4.55 Å apart.", "Bader_charges_e": ["Pb +1.32", "H +0.07"], "one_electron_levels_in_the_gap_eV": {"HSE06": ["1.95: empty, 71% on S, 18% on Pb, 10% on Sn"], "r²SCAN+rVV10 with spin–orbit coupling": ["1.33 (×2): empty"]}, "charge_correction_eV": 0.63, "nearest_atoms": ["Pb 1.50 0.87 -0.41", "H -1.50 -0.87 2.54", "S -0.64 -0.37 1.62", "S 1.33 2.84 1.32", "S 3.13 -0.26 1.33", "S 3.35 1.93 -1.70", "S 1.21 -1.46 -1.46", "S -0.66 1.78 -1.47", "S -2.40 -3.52 1.50", "S -4.25 -0.32 1.50", "Sn -0.58 -2.51 0.06", "Sn -2.46 0.75 0.06", "Sn 3.17 3.99 -0.08", "Sn 5.04 0.75 -0.08", "Sn -0.54 3.94 -0.01", "Sn 3.14 -2.44 -0.01", "S 1.30 -3.47 1.46", "S -2.36 2.86 1.46"], "next_states_found": [{"higher_by_eV": {"HSE06": 0.1}, "net_spin_μB": 0, "structure": "One Pb lies 0.07 Å sideways from a site of Sn, with 6 S at 2.60 (×3), 2.62, 2.66 and 2.79 Å. One H lies 1.11 Å beyond the sheet's outer plane of atoms, leaning from its nearest atom, with 1 S at 1.35 Å. Of the host's atoms, these have drawn apart: S–Sn from 2.56 to 3.22 Å. The Pb and the H are 3.17 Å apart."}]}, {"charge": 0, "method": "HSE06", "net_spin_μB": 1, "structure": "One Pb lies 0.24 Å along the normal and 0.15 Å sideways from a site of Sn, with 5 S at 2.58, 2.71 (×2) and 2.75 (×2) Å. From it, that site's other neighbours are 1 S at 3.07 Å. One H lies 0.93 Å beyond the sheet's outer plane of atoms, leaning from its nearest atom, with 1 S at 1.35 Å. The Pb and the H are 4.42 Å apart.", "largest_moments_μB": ["Pb 0.18", "S 0.17", "S 0.16", "S 0.14", "S 0.14", "S 0.06"], "Bader_charges_e": ["Pb +1.16", "H +0.05"], "one_electron_levels_in_the_gap_eV": {"HSE06": ["1.03: up, filled, 74% on S, 19% on Pb, 6% on Sn", "0.20: down, filled, 93% on S, 5% on Sn", "1.82: down, empty, 72% on S, 18% on Pb, 9% on Sn"], "r²SCAN+rVV10 with spin–orbit coupling": ["0.16: filled", "0.92: filled", "1.31: empty"]}, "nearest_atoms": ["Pb 1.53 0.89 -0.25", "H -1.53 -0.89 2.39", "S -0.58 -0.33 1.61", "S 3.44 1.99 -1.60", "S 3.35 -0.30 1.43", "S 1.42 3.05 1.44", "S -0.63 1.94 -1.50", "S 1.37 -1.51 -1.51", "S -2.27 -3.44 1.45", "S -4.12 -0.24 1.45", "Sn -0.43 -2.44 -0.02", "Sn -2.33 0.85 -0.01", "Sn 5.11 0.81 -0.03", "Sn 3.25 4.03 -0.02", "Sn -0.43 4.01 0.01", "Sn 3.25 -2.37 -0.01", "Sn -4.10 -2.37 -0.01", "S -2.25 -1.30 -1.42"], "next_states_found": [{"higher_by_eV": {"HSE06": 0.12}, "net_spin_μB": 1, "structure": "One Pb lies 0.47 Å along the normal and 0.13 Å sideways from a site of Sn, with 5 S at 2.59, 2.69 (×2) and 2.79 (×2) Å. From it, that site's other neighbours are 1 S at 3.42 Å. One H lies 1.89 Å along the normal and 1.14 Å sideways from a site of Sn, with 1 S at 1.35 Å. The Pb and the H are 2.70 Å apart."}]}, {"charge": -1, "method": "HSE06", "net_spin_μB": 0, "structure": "One Pb lies 0.13 Å along the normal and 0.06 Å sideways from a site of Sn, with 6 S at 2.68, 2.83 (×2), 2.87 (×2) and 2.96 Å. One H lies 0.82 Å beyond the sheet's outer plane of atoms, leaning from its nearest atom, with 1 S at 1.35 Å. The Pb and the H are 4.30 Å apart.", "Bader_charges_e": ["Pb +1.06", "H +0.04"], "one_electron_levels_in_the_gap_eV": {"HSE06": ["0.26: filled, 93% on S, 5% on Sn", "1.02: filled, 75% on S, 17% on Pb, 7% on Sn"], "r²SCAN+rVV10 with spin–orbit coupling": ["0.30 (×2): filled", "1.00 (×2): filled"]}, "charge_correction_eV": 0.57, "nearest_atoms": ["Pb 1.63 0.94 0.22", "H -1.63 -0.94 2.31", "S -0.56 -0.32 1.75", "S 3.51 2.03 -1.34", "S -2.12 -3.37 1.43", "S -3.98 -0.15 1.43", "S 1.57 -1.42 -1.40", "S -0.45 2.07 -1.40", "S 1.57 3.38 1.66", "S 3.71 -0.33 1.66", "Sn -0.24 -2.34 0.01", "Sn -2.15 0.97 0.01", "Sn -3.92 -2.26 -0.04", "Sn 5.25 0.89 0.12", "Sn 3.40 4.10 0.12", "Sn -0.25 4.10 0.09", "Sn 3.42 -2.27 0.09", "S -2.06 -1.19 -1.40"], "next_states_found": [{"higher_by_eV": {"HSE06": 0.16}, "net_spin_μB": 0, "structure": "One Pb lies 0.47 Å along the normal and 0.05 Å sideways from a site of Sn, with 5 S at 2.69, 2.82 (×2) and 2.92 (×2) Å. From it, that site's other neighbours are 1 S at 3.33 Å. One H lies 1.89 Å along the normal and 1.14 Å sideways from a site of Sn, with 1 S at 1.35 Å. The Pb and the H are 2.66 Å apart."}]}], "lowest_neutral_shapes_of_the_search": [{"method": "r²SCAN+rVV10, roughly, in the small cell", "above_the_lowest_eV": 0.0, "net_spin_μB": 1, "structure": "One Pb lies 0.22 Å along the normal and 0.12 Å sideways from a site of Sn, with 5 S at 2.60, 2.72 (×2) and 2.76 (×2) Å. From it, that site's other neighbours are 1 S at 3.03 Å. One H lies 0.90 Å beyond the sheet's outer plane of atoms, leaning from its nearest atom, with 1 S at 1.35 Å. The Pb and the H are 4.37 Å apart."}, {"method": "r²SCAN+rVV10, roughly, in the small cell", "above_the_lowest_eV": 0.13, "net_spin_μB": 1, "structure": "One Pb lies 0.43 Å along the normal and 0.11 Å sideways from a site of Sn, with 5 S at 2.61, 2.70 (×2) and 2.81 (×2) Å. From it, that site's other neighbours are 1 S at 3.37 Å. One H lies 1.93 Å along the normal and 1.12 Å sideways from a site of Sn, with 1 S at 1.35 Å. The Pb and the H are 2.67 Å apart."}], "run_times": ["r²SCAN+rVV10 single point in our DFT code (36 atoms): 12 s on 4 vCPUs (AMD EPYC).", "r²SCAN+rVV10 rough relaxations of the search, up to eight in turn, in our DFT code, 15 runs (37 atoms): 32 to 1,183 s each on 4 vCPUs (AMD EPYC 9755).", "relaxations with a learned potential, and not DFT (37 atoms): 8 s on one shared H100.", "r²SCAN+rVV10 single point in our DFT code, 5 runs (108 to 109 atoms): 35 to 166 s each on 16 vCPUs (AMD EPYC, AMD EPYC 9755).", "r²SCAN+rVV10 relaxation in our DFT code, 11 runs (109 atoms): 172 to 910 s each on 16 vCPUs (AMD EPYC 9755).", "HSE06 single point in our DFT code (108 atoms): 15 s on one H200.", "HSE06 relaxation in our DFT code, 10 runs (109 atoms): 14 to 30 s each on one H100.", "HSE06 search for a lower electronic state in our DFT code, 3 runs (109 atoms): 35 to 64 s each on one H100.", "r²SCAN+rVV10 search for a lower electronic state in our DFT code, 4 runs (109 atoms): 256 to 376 s each on 16 vCPUs (AMD EPYC 9755).", "screened hybrid single point in our DFT code (108 atoms): 28 s on one H200.", "screened hybrid single point with a search for a lower electronic state in our DFT code, 3 runs (109 atoms): 50 to 116 s each on one H100.", "rev-vdW-DF2 single point in our DFT code (108 atoms): 37 s on 16 vCPUs (AMD EPYC).", "rev-vdW-DF2 relaxation with a search for a lower electronic state in our DFT code, 3 runs (109 atoms): 175 to 396 s each on 16 vCPUs (AMD EPYC 9755).", "r²SCAN+rVV10 spin–orbit single point in our DFT code (108 atoms): 14 s on one H200.", "r²SCAN+rVV10 spin–orbit single point with a search for a lower electronic state in our DFT code, 3 runs (109 atoms): 13 to 30 s each on one H100."]}